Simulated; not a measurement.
{"fragment": "H", "formula": "H", "covered_by": "(EtCp)*, 2 in the cell, or 1.3 a nm²", "abbreviations": {"EtCp": "ethylcyclopentadienyl, C7H9"}, "face": "Ru(0001)", "about": "Part of a network of reactions for the thermal atomic layer deposition of Ru on itself. The slab was cut from the crystal at rev-vdW-DF2's lattice (a = 2.711, c = 4.276 Å), and is 6.4 Å thick, with its lowest 50% of atoms held. In rev-vdW-DF2's tests of this slab with Cl, CO and an adatom, a finer k-mesh than the energies' moved an energy of adsorption by up to 0.01 eV (0.5%), a wider cell (where the site was the same) by 0.01 eV (0.6%), and more held layers by 0.07 eV (3.3%), where the percentages are of those energies' mean size.", "method": "Plane-wave PAW DFT in our DFT code. rev-vdW-DF2 made the structures and vibrations, from starts that learned potentials proposed, and r²SCAN+rVV10, optB88-vdW and RPBE are single points on those structures. optB88-vdW is close kin to rev-vdW-DF2, so their agreement shows little. RPBE has no dispersion, so it binds large fragments too weakly, to the slab and to each other. A star marks what is adsorbed. Energies are electronic, with no zero-point energy unless they say so. PET-MAD ran with D3 dispersion. The slab is Ru100, with its lowest 50 atoms held, in a cell of 1.59 nm² by 25 Å, with a dipole correction. Its k-mesh is 2×2 shifted for structures and 3×3 shifted for energies, which are extrapolated from a Gaussian smearing of 0.2 eV. Each energy had a search for lower electronic states. rev-vdW-DF2's also tested for a magnet, and the other methods have spin only where it found one. In a bond or a structure the slab's atoms are marked (s) and the layer's (l), and z is from the slab's highest atom under the layer alone. Atoms count as bonded within 1.22 times the sum of their covalent radii plus 0.1 Å, and hollows of different stacking aren't told apart. Wavenumbers are with the slab held still, so by the reduced mass the stretch of a bond to one of its atoms is too low, by up to about half where that atom is much the lighter. The layer is held still too, so the stretch of a heavy atom's bond to one of its light atoms can be several times too low. The layer's copies are spectators, and whatever the equation names is added to them. Every structure has that same count, which stay whole on the slab but are arranged anew, and its energy is taken against the layer alone, as its own search arranged it, which needn't be the lowest way. What is added can squeeze the spectators into the rest of a small cell, which can cost more than on a wide face at this coverage. Only a metal atom that is added, bare or in a complex, may bond to spectators, and not if one of its ligands is their like. Any other bond to one counts as another species, and so as another step. Whether such a layer would form, or last at a process's temperature, isn't tested here.", "the_layer_alone_in_rev-vdW-DF2": {"copies_by_their_bonds": {"C to 1 Ru (×5)": 2}}, "known_errors": ["Against 9 binding energies of H, O and small molecules on Ru, Rh and Ir, derived from measurements, the mean absolute error was 0.33 eV (29% of the mean size) in rev-vdW-DF2, 0.49 (43%) in r²SCAN+rVV10, 0.33 (29%) in optB88-vdW and 0.29 (25%) in RPBE. In rev-vdW-DF2, all of them were too strong. RPBE's error is mostly that of NH₃ and two alkanes, which it binds too weakly or not at all. In rev-vdW-DF2, 7 differences between them of over 0.2 eV (0.61 on average) were 25% off, and 100% had the right sign. So rev-vdW-DF2 missed our pass mark (0.2 eV and 25%, with differences under 50% off and 85% right in sign). Trends between faces are barely tested. No measured case had a halogen, a precursor or a large ligand, or was on Mo or a compound.", "That check is of clean faces. Among spectators only two values were checked, water's binding among O on Ru and CO's barrier to burning among O on Rh (with 0.44 of a layer, against the measured 0.5), and the mean absolute error was 0.18 eV (20% of the mean size) in rev-vdW-DF2, 0.33 (37%) in r²SCAN+rVV10, 0.18 (21%) in optB88-vdW and 0.27 (30%) in RPBE. These are too few for a pass.", "A lower arrangement may exist. A fragment that is no step's reactant has seldom had such a start.", "Of 161 random states and tops on covered faces, a search twice as long from another seed found one lower by over 0.1 eV for 29 (18%), by 1.12 eV at most, and only a higher one for 25. It found one for 1 of the 2 that had none.", "In 14 random cases with no spin in the narrower cells, VASP's r²SCAN+rVV10 gave the saddles' heights over their two ends within 0.008 eV of this program's on average (1.0% of their mean size), and 0.04 eV at worst."], "search": "The learned potential PET-MAD relaxed 56 starts, and then 32 changes to the lowest. Another learned potential relaxed the lowest again. DFT relaxed 4 of the proposed structures.", "reaction": "0.5 H2(g) → H*", "its_energy_eV": {"covered": {"rev-vdW-DF2": -0.57, "r²SCAN+rVV10": -0.71, "optB88-vdW": -0.5, "RPBE": -0.23, "range": "0.48 eV, 96% of their mean size (0.21 eV without RPBE)", "signs": "agree"}, "clean": {"rev-vdW-DF2": -0.62, "r²SCAN+rVV10": -0.73, "optB88-vdW": -0.56, "RPBE": -0.47}}, "rise_from_the_clean_face_eV": {"rev-vdW-DF2": 0.05, "r²SCAN+rVV10": 0.02, "optB88-vdW": 0.05, "RPBE": 0.24, "range": "0.22 eV, of values near zero (0.03 eV without RPBE)", "signs": "too near zero to tell"}, "in_rev-vdW-DF2": {"bonded": "H to 3 Ru", "bonded_on_the_clean_face": "H to 3 Ru", "bonds_to_the_slab_Å": {"H1–Ru(s)": [1.9, 1.91, 1.91]}, "bader_charge_e": -0.27, "work_function_eV": {"the_layer_alone": 4.08, "with_it": 3.94}, "wavenumbers_cm-1": "775 783 1101", "to_the_nearest_spectators_Å": ["H1–H(l) 4.02", "H1–H(l) 4.17"], "structure_Å": "H1 0.00 0.00 0.99; Ru(s) 0.00 -1.58 -0.09; Ru(s) -1.35 0.78 -0.09; Ru(s) 1.36 0.79 -0.09; H(l) 2.69 2.84 1.91; H(l) -3.58 1.66 2.33"}, "notes": ["Some of the clean face's values are from a cell of another width."], "run_times": ["a search for a fragment's layers with the learned potential PET-MAD (244 atoms): 4,527 s on 16 vCPUs (AMD EPYC).", "anneals by molecular dynamics, and relaxations with a learned potential, and not DFT (132 atoms): 118 s on one shared H100.", "relaxations with a learned potential, and not DFT, 2 runs (132 to 133 atoms): 2 s each on one shared H100.", "rev-vdW-DF2 relaxation of a slab in our DFT code, 8 runs (132 to 133 atoms): 238 to 2,319 s each on 16 vCPUs (AMD EPYC, Intel Xeon).", "rev-vdW-DF2 single point on a slab in our DFT code, with a search for lower electronic states, 4 runs (132 to 133 atoms): 70 to 997 s each on 16 vCPUs (AMD EPYC, Intel Xeon).", "a search for a fragment's poses with the learned potential PET-MAD (101 atoms): 45 s on 16 vCPUs (AMD EPYC).", "a search for a fragment's poses among spectators with the learned potential PET-MAD (133 atoms): 297 s on 16 vCPUs (AMD EPYC).", "r²SCAN+rVV10 single point on a slab in our DFT code, with a search for lower electronic states, 2 runs (132 to 133 atoms): 403 to 1,544 s each on 16 vCPUs (AMD EPYC, Intel Xeon).", "optB88-vdW single point on a slab in our DFT code, with a search for lower electronic states, 2 runs (132 to 133 atoms): 124 to 393 s each on 16 vCPUs (AMD EPYC, Intel Xeon).", "RPBE single point on a slab in our DFT code, with a search for lower electronic states, 2 runs (132 to 133 atoms): 119 to 130 s each on 16 vCPUs (AMD EPYC, Intel Xeon).", "rev-vdW-DF2 force constants of an adsorbate by finite differences in our DFT code (133 atoms): 193 s on 16 vCPUs (AMD EPYC)."]}